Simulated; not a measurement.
{"property": "capture of carriers at a defect's level", "host": "monoclinic HfO₂", "formula": "HfO2", "space_group": "P2_1/c", "defect": "N on a site of O next to Ta on a site of Hf", "symbol": "N_O–Ta_Hf", "level": "(0/-1)", "lies_on": "site 1 of O's 2 kinds (4 Hf at a mean 2.20 Å in the crystal)", "series": ["Capture at the levels of N_O–Ta_Hf in monoclinic HfO₂", "Capture at the (0/-1) level of N_O in monoclinic HfO₂, alone and with a neighbouring defect", "Capture at the (0/-1) level of Ta_Hf in monoclinic HfO₂, alone and with a neighbouring defect"], "method": "Every value is calculated by DFT, and not measured, in our plane-wave PAW DFT code. Each is under its method's name: the screened hybrid HSE06; DD-r²SCAN, which is r²SCAN with a share of 1/ε∞ = 0.22 of unscreened exact exchange; the middle-range hybrid HISS; or plain r²SCAN, whose gap is too narrow. The cell has 144 sites, on r²SCAN's lattice, with one mean-value k-point and smooth cutoffs centred on 510 eV (HSE06 and HISS) and 540 eV (DD-r²SCAN and r²SCAN). Each charge's start came from a search of many sites, shapes and spins in r²SCAN and HSE06, on an earlier build. HSE06 relaxed those starts. To find two states that a downhill path joins, one charge's structure is then given the other charge and relaxed. Each method relaxed both states at those spins, and followed each along the line through the minima, with closed shells kept unpolarised. Lower electronic states were searched for at both minima's structures, and not at the other points. The points take a looser SCF tolerance than the default, which moved a test's energy by under 0.2 meV. Where the carrier leaves its orbital on the defect, the difference of the two curves is extended as a straight line. Levels have Kumagai and Oba's correction (Phys. Rev. B 89, 195205), and count from that method's own band edges. The ions beyond the cell are added, as a second vibration that a point charge displaces, to the relaxation energies, Huang–Rhys factors, light, barriers and cross-sections. Cross-sections follow Alkauskas, Yan and Van de Walle (Phys. Rev. B 90, 075202), on each method's anharmonic curves. All take HSE06's electron–phonon coupling with the bands within 26 meV of the edge, uncorrected for the cell's charge, and a point charge's Sommerfeld factor at HSE06's harmonic mean mass. That analysis is by our own code. There is no spin–orbit coupling, dispersion term, vibrational entropy or narrowing of the gap by vibrations.", "lab_check": {"result": "This kind missed most of the marks that were set before it was compared with measurements. Only its levels passed. The figures are HSE06's, mostly for Si, Ge and GaN, and no gate oxide or silicon nitride was checked.", "levels": "Passed in HSE06 and DD-r²SCAN, and missed in the other two. 55 of 57 were found, and missed by 0.13 eV on average (10% of the gap), and by up to 0.67. DD-r²SCAN's missed by 0.13, HISS's by 0.18 and r²SCAN's by 0.28. Differences within a host missed by 0.14 eV, which is 90% of their mean size, though those over 0.2 eV had the right sign in 93% of pairs. The only three in oxides (Ga₂O₃ and ZnO) were all about 0.4 eV too shallow (34 to 71% of their depth). HSE06's gaps of GaN and AlN are 8% too narrow, and the other hybrids' 5 to 16% too wide. Oxides' gaps may be further off.", "relaxation_energies": "Missed. 20 were too large by 0.17 eV on average (53% of the measured mean), as an offset and not a factor, and the other hybrids' were larger still. In GaN about 0.07 eV of that comes from how the measured ones are defined. Changes within a host were good to 28%, and those over 0.1 eV had the right sign in 96% of pairs. Ten phonon energies were 37% too low, largely as they leave out the ions beyond the cell.", "light": "Missed. All 16 energies were too low, by 0.45 eV on average (17%; DD-r²SCAN's missed by 12% and HISS's by 11%) and by up to 1.3 in ZnO, though changes over 0.2 eV within a host all had the right sign. Ten widths in GaN were within 11% on average, but their order was unreliable.", "cross_sections": "Missed badly. 30 of 44 got a value. The 16 that release under three times their relaxation energy were off by a median factor of 10, and by up to 10⁵. The other 14 were off by a median factor of about 6,000, and by up to 10¹⁰ or more, nearly all too low, as were all 7 at attractive centres.", "barriers": "Missed. The cross-sections' own had a value for only 11, which missed by 0.02 eV on average, or as much as their size. Of the 16 classical barriers on the curves, 8 were under 0.1 eV, and the rest were 0.12 to 2.3 eV. So a high barrier or a small cross-section here doesn't show that the real capture is slow."}, "known_error": "A random sample, of 69 levels of 25 defects, was repeated in HSE06 in a cell about twice as large, at one k-point. In gaps over 2 eV the levels moved by 0.3% of the gap on average, the relaxation energies by 1.5% of their mean and the barriers by 5% of theirs. In narrower gaps those were 1.3%, 7% and 27%, the last mostly in a few cases. Cross-sections typically moved under twofold, but at worst by over 10⁵ (in Ge). By the later, fuller set of those repeats, about one in nine distances between the minima, and one in seven Huang–Rhys factors, moved by 10% or more. Searching 26 crossings in all coordinates changed their barriers by about 20% of their mean, and lowered 5 by over 0.1 eV. In a small cell, VASP's HSE06 repeated 172 sums of the two relaxation energies to 0.3% of their mean in the wider gaps, and to 0.5% in the narrower. In one more it ended in another electronic state, and was 55% higher. A barrier that rests on an extended curve is rough. Searching 61 defects again, with three times the random moves, found a lower state at 7 of their 183 stable charges (4%).", "definitions": "Q is the mass-weighted distance along the straight line from the higher charge's minimum (x = 0) to the lower's (x = 1). A charge's relaxation energy is its energy at the other's structure above its own minimum. Its phonon energy is from the cell's curvature along Q about that minimum, and its Huang–Rhys factor counts the phonons in its relaxation. A barrier on the curves is the least classical energy at which the two states meet, with the carrier at its band's edge. Tunnelling or a crossing off the line can make a real activation energy far lower, and a repulsive centre's field adds to it. Marcus's is (released − λ)²/4λ, for the mean relaxation energy λ, where the two are within twofold. A capture is inverted if it releases more than the final charge's relaxation energy. Light's energies are vertical ones, between the level and that band's edge. They're given where they lie in the gap and both charges keep the carrier on the defect, and don't show that it glows. A width is at half height, for a Gaussian. It takes one vibration along the line for all those in the cell, and so is narrower than they would give wherever soft and stiff ones both take part. A cross-section is for direct capture by many phonons alone, into one final structure, and is the coefficient over √(3kT/m), with the density-of-states mass. It leaves out capture through excited or hydrogen-like states, other vibrations, Auger capture and light, so a real one can be far larger. The carrier is taken to be in its band, though many oxides trap holes by themselves. A host's atom between the sites, with an empty site beside it, has sometimes just swung aside by about 1 Å, with its bonds whole. A small v is a vacancy.", "notes_with_values_in_HSE06_unless_they_name_another_method": ["In this host HSE06 traps a hole with no defect, about 0.11 eV from its band's edge. So a defect binds one only by as much as its level is deeper than that.", "Some of these results are doubtful; see the notes after them."], "band_gap_eV": {"HSE06": 5.72, "DD-r²SCAN": 6.58, "HISS": 6.58, "r²SCAN": 4.59}, "level_above_valence_band_eV": {"HSE06": 5.06, "DD-r²SCAN": 5.47, "HISS": 5.6, "r²SCAN": 4.3}, "distance_between_the_minima_u½Å": {"HSE06": 1.48, "DD-r²SCAN": 1.49, "HISS": 1.46, "r²SCAN": 1.42}, "longest_move_of_an_atom_Å": {"HSE06": 0.13, "DD-r²SCAN": 0.13, "HISS": 0.13, "r²SCAN": 0.12}, "part_of_each_relaxation_energy_from_ions_beyond_the_cell_eV": 0.28, "states": [{"charge": 0, "net_spin_μB": 0, "structure_in_HSE06": "One N lies on a 4-fold site of O, with 1 Ta at 1.97 Å, 3 Hf at 2.17 to 2.25 Å and 5 O at 2.55 to 2.81 Å. One Ta lies on a 7-fold site of Hf, with 1 N at 1.97 Å and 6 O at 1.98 to 2.22 Å. Those two atoms are 1.97 Å apart.", "relaxation_energy_eV": {"HSE06": 0.85, "DD-r²SCAN": 0.91, "HISS": 0.96, "r²SCAN": 0.74}, "phonon_energy_meV": {"HSE06": 48, "DD-r²SCAN": 50, "HISS": 53, "r²SCAN": 44}, "Huang_Rhys_factor": {"HSE06": 15.0, "DD-r²SCAN": 16.0, "HISS": 16.0, "r²SCAN": 14.0}}, {"charge": -1, "net_spin_μB": 1, "structure_in_HSE06": "One N lies on a 4-fold site of O, with 1 Ta at 2.06 Å, 3 Hf at 2.14 to 2.19 Å and 4 O at 2.59 to 2.69 Å. One Ta lies on a 7-fold site of Hf, with 6 O at 2.05 to 2.24 Å and 1 N at 2.06 Å. Those two atoms are 2.06 Å apart.", "relaxation_is_a_rough_one_from_an_extended_curve_in": "r²SCAN", "relaxation_energy_eV": {"HSE06": 0.78, "DD-r²SCAN": 0.86, "HISS": 0.92, "r²SCAN": 0.65}, "phonon_energy_meV": {"HSE06": 45, "DD-r²SCAN": 47, "HISS": 50, "r²SCAN": 40}, "Huang_Rhys_factor": {"HSE06": 14.0, "DD-r²SCAN": 16.0, "HISS": 16.0, "r²SCAN": 13.0}}], "electron_capture": {"reaction": "N_O–Ta_Hf(0) + e⁻ → N_O–Ta_Hf(-1)", "centre": "neutral", "energy_released_eV": {"HSE06": 0.66, "DD-r²SCAN": 1.11, "HISS": 0.97, "r²SCAN": 0.28}, "barrier_rests_on_an_extended_curve_in": "DD-r²SCAN, HISS and r²SCAN", "barrier_on_the_curves_eV": {"HSE06": 0.01, "DD-r²SCAN": 0.02, "HISS": 0.0, "r²SCAN": 0.06}, "Marcus's_barrier_eV": {"HSE06": 0.01, "DD-r²SCAN": 0.01, "HISS": 0.0, "r²SCAN": 0.06}, "emitted_light_eV": {"DD-r²SCAN": 0.25, "HISS": 0.06}, "absorbed_light_that_frees_the_carrier_eV": {"HSE06": 1.52, "DD-r²SCAN": 2.02, "HISS": 1.93, "r²SCAN": 1.02}, "doubts_on_the_cross_section": "A value over 2.7e-14 cm² passes what s-wave scattering allows at 300 K, so it only shows that the capture is very fast.", "direct_multiphonon_cross_section_at_300_K_cm²": {"HSE06": 5.2e-14, "DD-r²SCAN": 4e-14, "HISS": 5.4e-14, "r²SCAN": 8.2e-15}, "its_range_among_the_hybrids_in_decades": 0.1, "in_HSE06": {"coupling_eV_per_u½Å": 0.097, "coupling_taken_at": "N_O–Ta_Hf(-1)", "Sommerfeld_factor_at_300_K": 1.0, "coefficient_at_300_K_cm³_per_s": 4.8e-07, "cross_section_cm²": {"150 K": 8e-14, "450 K": 3.8e-14}, "its_activation_energy_near_300_K_eV": -0.02}}, "hole_capture": {"reaction": "N_O–Ta_Hf(-1) + h⁺ → N_O–Ta_Hf(0)", "centre": "attractive", "energy_released_eV": {"HSE06": 5.06, "DD-r²SCAN": 5.47, "HISS": 5.6, "r²SCAN": 4.3}, "barrier_on_the_curves_eV": {"HSE06": "over 2.5", "DD-r²SCAN": "over 2.5", "HISS": "over 2.5", "r²SCAN": "over 2.5"}, "Marcus's_barrier_eV": {"HSE06": "over 2.5", "DD-r²SCAN": "over 2.5", "HISS": "over 2.5", "r²SCAN": "over 2.5"}, "emitted_light_eV": {"HSE06": 4.2, "DD-r²SCAN": 4.56, "HISS": 4.65, "r²SCAN": 3.56}, "its_width_at_0_K_eV": {"HSE06": 0.53, "DD-r²SCAN": 0.54, "HISS": 0.56, "r²SCAN": 0.5}, "absorbed_light_that_frees_the_carrier_eV": {"DD-r²SCAN": 6.33, "HISS": 6.52}, "doubts_on_the_cross_section": "In HSE06 the capture releases over three times its relaxation energy, where one vibration gives far too little, and other routes usually take over. An attractive centre often captures much faster through its hydrogen-like states.", "direct_multiphonon_cross_section_at_300_K_cm²": {"HSE06": "under 1e-24", "DD-r²SCAN": "under 1e-24", "HISS": "under 1e-24", "r²SCAN": "under 1e-24"}, "in_HSE06": {"coupling_eV_per_u½Å": 0.0043, "coupling_taken_at": "N_O–Ta_Hf(0)", "Sommerfeld_factor_at_300_K": 15.0}}, "agreement_between_methods": {"the_level_lies": {"in the gap's upper half": "HSE06, DD-r²SCAN, HISS and r²SCAN"}, "the_lower_barrier_on_the_curves_is": {"the electron's": "HSE06, DD-r²SCAN, HISS and r²SCAN"}, "the_electron's_capture_is": {"not inverted": "HSE06 and r²SCAN", "inverted": "DD-r²SCAN and HISS"}, "the_hole's_capture_is": {"inverted": "HSE06, DD-r²SCAN, HISS and r²SCAN"}, "range_of_λ_among_the_hybrids_as_percent_of_its_mean": 14}, "atoms_in_HSE06": {"orbital_that_takes_the_carrier": "By Löwdin's projections at x = 0.5 and one k-point, which can make like atoms differ, it has 63% on Ta1 (mostly d), and 2% on the half of the atoms that is furthest from the defect.", "bonds_and_near_distances_that_change_most_Å_from_0_to_-1": ["N1–Ta1 1.969 → 2.059", "Hf3–N1 2.253 → 2.166", "O3–Ta1 2.092 → 2.175", "O2–Ta1 1.993 → 2.075", "O1–Ta1 1.976 → 2.053", "Hf4–O3 2.273 → 2.210"], "columns": "atom | place at x = 0, in Å from the defect's middle | move to x = 1, in Å | moments at x = 0 and 1, in μB | Bader charges likewise", "nearest_atoms": ["N1 | -0.29 -0.68 -0.65 | 0.01 -0.04 -0.05 | 0.00 0.02 | -1.72 -1.76", "Ta1 | 0.29 0.68 0.65 | -0.03 0.01 0.04 | 0.00 0.67 | 3.02 2.64", "O1 | 1.46 2.13 0.00 | 0.02 0.05 -0.03 | 0.00 0.03 | -1.33 -1.35", "O2 | 1.97 -0.34 0.97 | 0.04 -0.04 0.02 | 0.00 0.02 | -1.33 -1.34", "O3 | -1.21 1.78 1.62 | -0.08 0.05 0.09 | 0.00 0.03 | -1.38 -1.40", "O4 | 1.03 1.34 2.57 | -0.02 -0.01 0.00 | 0.00 0.00 | -1.35 -1.35", "Hf1 | -1.87 -1.85 0.27 | 0.02 0.02 -0.01 | 0.00 0.01 | 2.73 2.71", "O5 | -0.73 -0.80 1.93 | -0.02 -0.02 0.01 | 0.00 0.02 | -1.39 -1.40", "O6 | -0.81 1.80 -0.92 | -0.02 0.00 0.00 | 0.00 0.01 | -1.39 -1.40", "Hf2 | -1.45 0.27 -2.31 | 0.01 -0.01 0.01 | 0.00 0.01 | 2.74 2.72", "Hf3 | 0.73 -2.27 -1.88 | -0.01 0.02 0.01 | 0.00 0.02 | 2.75 2.73", "O7 | -2.65 -1.22 -1.61 | -0.03 0.02 0.01 | 0.00 0.00 | -1.36 -1.36", "O8 | 0.10 -0.84 -3.33 | 0.01 0.00 -0.03 | 0.00 0.00 | -1.41 -1.41", "Hf4 | -2.34 0.28 2.89 | 0.01 0.01 0.00 | 0.00 0.02 | 2.77 2.77"]}, "curves_in_HSE06": {"columns": "x | Q in u½Å | the cell's energy in eV above its own minimum, of N_O–Ta_Hf(0) | of N_O–Ta_Hf(-1). Brackets mark a point that the curve leaves out, as one charge's electrons are changing their state there or before it, and a dash one that wasn't obtained.", "points": ["-1.99 | -2.93 | 2.615 | –", "-1.48 | -2.19 | 1.412 | –", "-0.99 | -1.46 | 0.610 | –", "-0.49 | -0.72 | 0.146 | (0.906)", "0.00 | 0.00 | 0.000 | 0.494", "0.25 | 0.37 | 0.037 | 0.286", "0.50 | 0.74 | 0.146 | 0.129", "0.75 | 1.11 | 0.324 | 0.033", "1.00 | 1.48 | 0.570 | 0.000", "1.52 | 2.25 | 1.291 | 0.142", "2.07 | 3.06 | 2.350 | 0.600", "2.63 | 3.89 | 3.746 | 1.399", "3.23 | 4.77 | 5.548 | 2.600"]}, "host_crystal": {"primitive_cell_Å": ["5.1136 0.0000 -0.0068", "0.0000 5.1816 0.0000", "-0.8647 0.0000 5.2237"], "supercell_matrix": [[-1, 2, -1], [1, 2, 1], [2, -1, -1]], "nearest_image_Å": 12.4, "means_over_directions_in_r²SCAN": {"optical_permittivity": 4.55, "static_permittivity": 17.6, "mean_longitudinal_optical_phonon_meV": 83}, "masses_of_one_band_and_valley_in_HSE06": {"electron": {"density_of_states": 1.6, "harmonic_mean": 1.3}, "hole": {"density_of_states": 3.1, "harmonic_mean": 2.7}}}, "notes_on_the_results": {"notes_with_values_in_HSE06_unless_they_name_another_method": ["When the lowest N_O–Ta_Hf(-1) was given a hole, it relaxed to a state 0.08 eV above the lowest N_O–Ta_Hf(0)."]}, "run_times": ["HSE06 relaxation and search for lower electronic states in our DFT code, 4 runs (144 atoms): 29 to 52 s each on one H100.", "HSE06 in our DFT code: both charges' relaxations, the points of both curves, and the searches for lower electronic states (144 atoms): 254 s on one H100.", "HSE06 relaxation of the perfect supercell, and band edges in the primitive cell, in our DFT code (144 atoms): 19 s on one H200.", "HSE06 electron–phonon couplings with the band edges in our DFT code (144 atoms): 189 s on one H100.", "DD-r²SCAN in our DFT code: both charges' relaxations, the points of both curves, and the searches for lower electronic states (144 atoms): 326 s on one H100.", "DD-r²SCAN relaxation of the perfect supercell, and band edges in the primitive cell, in our DFT code (144 atoms): 17 s on one H200.", "HISS in our DFT code: both charges' relaxations, the points of both curves, and the searches for lower electronic states (144 atoms): 345 s on one H100.", "HISS relaxation of the perfect supercell, and band edges in the primitive cell, in our DFT code (144 atoms): 49 s on one H200.", "r²SCAN in our DFT code: both charges' relaxations, the points of both curves, and the searches for lower electronic states (144 atoms): 1,225 s on 32 vCPUs (AMD EPYC 9755).", "r²SCAN relaxation of the perfect supercell, and band edges in the primitive cell, in our DFT code (144 atoms): 20 s on 32 vCPUs (AMD EPYC)."]}